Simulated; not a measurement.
{"formula": "Sr2MgAg4In3", "space_group": "P-4m2", "property": "plasma frequency and Fermi velocity", "method": {"name": "r²SCAN", "program": "The DFT code and BoltzTraP2 26.3.1", "known_error": "In our tests on 28 metals, its plasma frequencies missed the measured ones by 13% in the median and were mostly too high, most of all in the magnets Fe and FeSn, at 1.7 and 2.6 times the measured."}, "notes": ["BoltzTraP2 interpolated the bands from 1350 irreducible k-points. The sums over the Fermi surface are at 300 K, without spin–orbit coupling. The plasma frequency is Drude's, unscreened. All electrons are taken to have one mean free path λ, which isn't calculated. Correlations that make electrons heavier are left out."], "structure": {"cell": {"a": 4.661, "c": 11.663}, "sites": [["Sr", "2g", 0, 0.5, 0.2584], ["Mg", "1a", 0, 0, 0], ["Ag", "1c", 0.5, 0.5, 0.5], ["Ag", "1d", 0, 0, 0.5], ["Ag", "2g", 0, 0.5, 0.8647], ["In", "1b", 0.5, 0.5, 0], ["In", "2g", 0, 0.5, 0.6295]], "relaxed_in": "r²SCAN", "starting_structure": "a calculated one from the Alexandria database"}, "values": {"plasma_frequency_eV": 4.88, "rms_fermi_velocity_1e5_m_per_s": 6.58, "resistivity_times_mean_free_path_1e-16_ohm_m2": 14.5, "lowest_plasma_frequency_eV": 3.53, "highest_plasma_frequency_eV": 5.42, "resistivity_times_mean_free_path_along_best_axis_1e-16_ohm_m2": 11.7, "resistivity_times_mean_free_path_along_worst_axis_1e-16_ohm_m2": 27.8}, "ground_state": {"method": "r²SCAN", "program": "dft", "energy_above_hull_meV_per_atom": 66, "magnetic_order": "none"}, "notes_on_the_results": {"notes": ["The plasma frequency is 5.42 eV in the ab plane and 3.53 along c, with a root mean square of 4.88. On their own k-mesh, these sums have 0.53 states per eV and atom at the Fermi level.", "The resistivity times λ is 11.7 × 10⁻¹⁶ Ω m² in the ab plane and 27.8 along c, with a harmonic mean of 14.5."]}, "run_times": {"this_property": ["r²SCAN single point with band energies (10 atoms, 196 k-points, bands at 40 k-points): 37 s on 4 vCPUs (AMD EPYC).", "r²SCAN single point with band energies, 9 runs (10 atoms, 196 k-points): from 18 s (bands at 216 k-points) to 52 s (bands at 320 k-points) on 16 vCPUs (AMD EPYC), summing to 5.4 min.", "BoltzTraP2, band interpolation and Boltzmann transport, 5 runs (10 atoms): from 5 s (9 bands, 40 irreducible k-points) to 20 s (10 bands, 1,350 irreducible k-points) on 4 vCPUs (AMD EPYC), summing to 51 s.", "Together these used 92 vCPU-minutes."]}}